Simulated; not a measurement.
{"formula": "CoCl2", "space_group": "R-3m", "property": "the electronic and static permittivities, Born charges and optical vibrations at Γ", "method": {"name": "the dielectric response, starting from the crystal as relaxed in HSE06", "program": "our DFT code", "run_in": "HSE06", "as_run": ["Our DFT code calculated the response to a field and the vibrations at Γ by perturbation theory in HSE06, for the relaxed crystal, in its magnetic order. The force constants come from a coarser k-mesh than usual, on which soft polar vibrations come out too soft."], "by_quantity": ["birefringence: HSE06, of the electrons alone, at long wavelengths; in size", "refractive index: HSE06, of the electrons alone, at long wavelengths"], "in_general": "Perturbation theory gives the electronic permittivity and, except in most magnets, the Born charges. Where it can't take the ground state's functional, another stands in. Harmonic vibrations give the ions' part. Against measurements, r²SCAN's electronic permittivity was typically 5% off (HSE06's 2%), at worst 31% high or 66% low, and the top frequency 3%. Across 120 crystals, r²SCAN's static permittivity was typically 4% off below 20, and 21% above. Our DFT code gives the electrons' response and force constants. A repeat uses VASP. Our own scripts take slopes where runs give only forces or Berry phases, impose symmetry and sum rules, find the modes, and apply Gonze and Lee's formulas."}, "notes": ["Our DFT code calculated the response to a field and the vibrations at Γ by perturbation theory in HSE06, for the relaxed crystal, in its magnetic order. The force constants come from a coarser k-mesh than usual, on which soft polar vibrations come out too soft."], "values": {"electronic_permittivity": 2.96, "static_permittivity": 4.8, "refractive_index": 1.72, "birefringence": 0.271, "lowest_optical_vibration_at_Γ_in_cm⁻¹": 157, "highest_vibration_at_Γ_without_the_longitudinal_shift_in_cm⁻¹": 253, "highest_vibration_at_Γ_with_the_longitudinal_shift_in_cm⁻¹": 283}, "structure": {"cell": {"a": 3.583, "c": 19.804}, "sites": [["Co", "3a", 0, 0, 0], ["Cl", "6c", 0, 0, 0.2668]], "relaxed_in": "HSE06", "starting_structure": "a measured one from the Crystallography Open Database"}, "notes_on_the_results": {"notes": ["Electronic permittivity ε∞, with the ions held: 3.26 in the plane of a and b and 2.36 along c, with a mean of 2.96. Well below the gap and above the vibrations, the mean gives a refractive index of 1.720, and the birefringence is 0.271, with the lower index for a field along c.", "Born charges in e, as means over directions: Co +1.93 (principal values +1.07, +2.35 and +2.35), Cl −0.96 (principal values −1.18, −1.18 and −0.54).", "Static permittivity, with the ions free and the cell held: 5.85 in the plane of a and b and 2.73 along c, with a mean of 4.81. Of the 1.85 that the ions add to the mean, 1.72 comes from the vibration at 211 cm⁻¹ (kinetic energy 55% Co and 45% Cl). The polar vibrations' mean frequency, weighted by what each adds and taken over inverse squares, is 214 cm⁻¹.", "Optical vibrations at Γ, without the longitudinal shift, in cm⁻¹: 157 (×2), 211* (×2), 242, 253*. Those marked * are infrared-active. The lowest one's kinetic energy is 100% Cl, and the highest one's 55% Co and 45% Cl. With the field that a long polar wave brings, the highest frequency in any direction is 283 cm⁻¹."]}, "run_times": {"this_calculation": ["Our DFT code, HSE06 DFPT Γ-point phonons with their ground state (6 atoms, 64 k-points, spin-polarised): 12 min on 32 vCPUs (AMD EPYC).", "Our DFT code, HSE06 single point (6 atoms, 49 k-points, spin-polarised): 28 s on 16 vCPUs (Intel Xeon).", "Our DFT code, HSE06 DFPT permittivity and Born charges with their ground state (6 atoms, 49 k-points, 64-point k-mesh for the field's response in a reduced basis, 280-point k-mesh for the sum of the electric susceptibility, 4×4×4 k-mesh for the exact exchange in that response, spin-polarised): 55 min on 32 vCPUs (AMD EPYC).", "Together these used 36 vCPU-hours."]}}